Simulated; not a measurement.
{"formula": "Li2ZnGeO4", "space_group": "Pmn2_1", "property": "electric field gradients and quadrupole couplings", "method": {"name": "r²SCAN", "program": "dft", "known_error": "In our tests on 74 crystals, 83 quadrupole couplings of various elements lay typically 10% from the measured ones, and within 25% four times in five, though small ones can be far off."}, "notes": ["The gradients are for atoms at rest. Vzz is the tensor's principal value of largest size. A coupling is the size of eQVzz/h, for the isotope's tabulated quadrupole moment Q (Stone, IAEA, INDC(NDS)-0833, 2021). A site's number counts its element's sites in the structure's order.", "The remaining notes are on the crystal's structure and ground state.", "The gap in r²SCAN is typically 20 to 30% too narrow, by our tests."], "structure": {"cell": {"a": 6.229, "b": 5.466, "c": 5.024}, "sites": [["Li", "4b", 0.2491, 0.1663, 0], ["Zn", "2a", 0, 0.3329, 0.4984], ["Ge", "2a", 0, 0.6701, 0.9941], ["O", "2a", 0, 0.3643, 0.1062], ["O", "2a", 0, 0.6699, 0.6437], ["O", "4b", 0.2307, 0.8248, 0.1091]], "relaxed_in": "r²SCAN", "starting_structure": "a calculated one from the Materials Cloud three-dimensional crystals database, as copied in the data set Massive Atomic Diversity"}, "values": {"sites": {"Li": {"Vzz_1e21_V_per_m2": -0.047, "asymmetry": 0.29, "isotope": "7Li", "quadrupole_coupling_size_MHz": 0.045, "highest_NQR_line_MHz": 0.023}, "Zn": {"Vzz_1e21_V_per_m2": -2.24, "asymmetry": 0.76, "Vzz_axis": "along a", "isotope": "67Zn", "quadrupole_coupling_size_MHz": 6.62, "highest_NQR_line_MHz": 1.82}, "Ge": {"Vzz_1e21_V_per_m2": 0.55, "asymmetry": 0.32, "isotope": "73Ge", "quadrupole_coupling_size_MHz": 2.62, "highest_NQR_line_MHz": 0.433}, "O1": {"Vzz_1e21_V_per_m2": 8.44, "asymmetry": 0.69, "isotope": "17O", "quadrupole_coupling_size_MHz": 5.22, "highest_NQR_line_MHz": 1.45}, "O2": {"Vzz_1e21_V_per_m2": 8.48, "asymmetry": 0.66, "isotope": "17O", "quadrupole_coupling_size_MHz": 5.25, "highest_NQR_line_MHz": 1.47}, "O3": {"Vzz_1e21_V_per_m2": 8.62, "asymmetry": 0.6, "isotope": "17O", "quadrupole_coupling_size_MHz": 5.33, "highest_NQR_line_MHz": 1.51}}}, "ground_state": {"method": "r²SCAN", "program": "dft", "energy_above_hull_meV_per_atom": 0, "magnetic_order": "none"}, "run_times": {"this_property": ["r²SCAN single point with electric field gradients (16 atoms, 240 k-points): 18 s on 4 vCPUs (AMD EPYC)."]}}